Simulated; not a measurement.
{"formula": "Rb2PbHgCl6", "space_group": "R-3", "property": "band gap", "method": {"name": "HSE06, without phonons or spin–orbit coupling, but for the values that name the coupling", "program": "dft", "known_error": "In our tests on 150 semiconductors to which it gave 1 to 4 eV, HSE06 missed the measured gap by 0.3 eV on average, and was up to about 1 eV too narrow in ionic ones."}, "notes": ["HSE06's band edges were sought on its k-mesh, at points where the ground state's bands lie at or near their edges, and where its own levels pointed to a narrower gap. So a place that symmetry doesn't fix is usually taken from those bands, and is only rough.", "The change that spin–orbit coupling makes to the gap is from HSE06 made self-consistent with it.", "In our tests on five halides of Tl or Pb, HSE06's gap with the coupling was 0.4 to 1.0 eV narrower than the measured one.", "Coordinates of k are in the reciprocal axes of the conventional cell."], "structure": {"cell": {"a": 7.726, "c": 17.844}, "sites": [["Rb", "6c", 0, 0, 0.2579], ["Pb", "3a", 0, 0, 0], ["Hg", "3b", 0, 0, 0.5], ["Cl", "18f", 0.015, 0.4304, 0.2493]], "relaxed_in": "r²SCAN+rVV10", "starting_structure": "a calculated one from the Alexandria database"}, "values": {"band_gap_eV": 2.58, "gap_type": "indirect", "valence_top_at": "zone-boundary point k = (0, 0.5, 1)", "conduction_bottom_at": "zone-boundary point k = (0.5, 0, 0.5)", "least_direct_gap_eV": 3.36, "least_direct_gap_at": "near k = (0.34, 0.3, 0.58)", "band_gap_with_spin_orbit_eV": 2.43, "least_direct_gap_with_spin_orbit_eV": 3.22}, "ground_state": {"method": "r²SCAN+rVV10", "program": "dft", "energy_above_hull_meV_per_atom": 40, "band_gap_eV": 2.0, "band_gap_with_spin_orbit_eV": 1.86, "magnetic_order": "none"}, "run_times": {"this_property": ["HSE06 single point with band energies, 3 runs (10 atoms): from 15 s (16 k-points, bands at 2 k-points) to 18 s (3×3×3 k-mesh, bands at 4 k-points) on 16 vCPUs (Intel Xeon), summing to 49 s.", "HSE06+SOC single point with band energies (10 atoms, 16 k-points, bands at 2 k-points): 99 s on 16 vCPUs (Intel Xeon).", "Together these used 39 vCPU-minutes."]}}